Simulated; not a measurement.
{"formula": "CuGa2AsTe2", "space_group": "I-4m2", "property": "lattice thermal conductivity", "of": {"temperature_K": 600}, "method": {"name": "the phonons' Boltzmann equation with three-phonon, four-phonon and isotope scattering, and wave-like tunnelling between branches, on forces from r²SCAN+rVV10", "program": "The DFT code, phono3py 4.13 and FourPhonon 1.3, with our own scripts for the force constants", "known_error": "In our test of r²SCAN near 300 K on 44 crystals that are bonded in three dimensions, it lay typically 13% above single crystals' measured values and 50% above polycrystals', and one in ten was off by a factor of 2."}, "notes": ["The crystal is taken as perfectly ordered, and any mixing of its elements on one kind of site, as in a solid solution, would usually lower the conductivity, and greatly if their masses differ widely.", "The conductivity is a mean over directions, for the perfect lattice as it is at 0 K, whether or not that survives to this temperature.", "The force constants were fitted to the forces in 156 randomly displaced supercells, with Born charges found by perturbation theory with r²SCAN.", "The strongest bonds set the cubic forces' share, which says little of a loosely held atom.", "The carriers' medians are weighted by the heat that each mode carries, and that of the free path needn't be the product of the other two. These medians follow whichever modes still carry the heat, so more scattering can raise them.", "Branches are counted from the lowest at each wavevector.", "The phonons' mesh has 1,734 wavevectors, and a listed mode's share of the heat is that of all its equivalent wavevectors together. The modes nearest Γ also stand for the longer waves that the mesh misses, so their shares, and those of the lowest frequencies, depend on the mesh. The four-phonon rates are sampled at random, so the lifetime and share of a mode that is scattered mostly that way can be far off.", "Tunnelling between branches is in the conductivity, and is left out of the shares of the heat and of the medians.", "The grains' walls are taken to scatter every phonon. The values by axis within one grain have the bulk crystal's tunnelling.", "Wavevectors q are in the reciprocal axes of the conventional cell.", "The values leave out spin–orbit coupling.", "The remaining notes are on the crystal's structure and ground state.", "The ground state's two gaps alone don't show whether spin–orbit coupling has inverted the bands.", "r²SCAN+rVV10 puts Cu's and Ag's filled d levels too high, so such a compound's gap is typically 0.6 to 1.1 eV too narrow, and can close.", "With spin–orbit coupling a gap in r²SCAN+rVV10 is usually too narrow, unless the bands are inverted, so it needn't be nearer the real one than the gap without."], "values": {"conductivity_W_per_m_K": 6.1, "conductivity_by_axis_W_per_m_K": {"a": 7.0, "b": 7.0, "c": 4.4}, "isotopically_pure_conductivity_W_per_m_K": 6.2, "conductivity_in_100_nm_grains_W_per_m_K": 3.6, "conductivity_by_axis_within_one_100_nm_grain_W_per_m_K": {"a": 4.2, "b": 4.2, "c": 2.3}, "frequency_below_which_heat_is_carried_in_100_nm_grains_cm-1": {"50%": 56, "90%": 111}, "percent_of_heat_by_the_lowest_three_branches_in_100_nm_grains": 55, "lattice_thermal_diffusivity_mm2_per_s": 3.8, "isochoric_heat_capacity_MJ_per_m3_K": 1.61, "heat_carriers": {"median_free_path_nm": 53, "median_speed_km_per_s": 2.1, "median_lifetime_ps": 23, "percent_of_heat_capacity_that_carries_half_the_heat": 1.4}, "frequency_below_which_heat_is_carried_cm-1": {"50%": 42, "90%": 94}, "percent_of_heat_by_frequency_cm-1": {"0 to 20": 16, "20 to 40": 31, "40 to 60": 24, "60 to 80": 14, "80 to 100": 7, "100 to 120": 4, "over 120": 4}, "percent_of_heat_by_branch": {"1": 26, "2": 23, "3": 22, "4": 8, "5": 6, "6": 4, "7 to 18": 12}, "modes_that_carry_the_most_heat": [{"branch": 3, "at": "q = (1/17, 0, 0)", "equivalent_wavevectors": 4, "frequency_cm-1": 21, "speed_km_per_s": 4.3, "lifetime_ps": 130, "percent_of_heat": 4.1}, {"branch": 1, "at": "q = (1/17, 0, 0)", "equivalent_wavevectors": 4, "frequency_cm-1": 9, "speed_km_per_s": 1.9, "lifetime_ps": 510, "percent_of_heat": 2.9}, {"branch": 3, "at": "q = (1/17, 0, 1/3)", "equivalent_wavevectors": 8, "frequency_cm-1": 35, "speed_km_per_s": 4.3, "lifetime_ps": 40, "percent_of_heat": 2.7}, {"branch": 1, "at": "q = (1/17, 0, 1/3)", "equivalent_wavevectors": 8, "frequency_cm-1": 16, "speed_km_per_s": 2.1, "lifetime_ps": 150, "percent_of_heat": 2.3}, {"branch": 2, "at": "q = (1/17, 0, 0)", "equivalent_wavevectors": 4, "frequency_cm-1": 13, "speed_km_per_s": 2.7, "lifetime_ps": 170, "percent_of_heat": 2.0}, {"branch": 1, "at": "q = (2/17, 1/17, 1/3)", "equivalent_wavevectors": 16, "frequency_cm-1": 24, "speed_km_per_s": 2.2, "lifetime_ps": 85, "percent_of_heat": 2.0}, {"branch": 2, "at": "q = (1/17, 0, 1/3)", "equivalent_wavevectors": 8, "frequency_cm-1": 18, "speed_km_per_s": 2.2, "lifetime_ps": 110, "percent_of_heat": 2.0}, {"branch": 3, "at": "q = (1/17, 1/17, 0)", "equivalent_wavevectors": 4, "frequency_cm-1": 27, "speed_km_per_s": 4.0, "lifetime_ps": 78, "percent_of_heat": 1.9}], "heat_capacity_weighted_anharmonic_linewidth_percent_of_frequency": 2.0, "that_linewidth_without_four_phonon_scattering_percent": 1.0, "cubic_forces_at_classical_thermal_displacements_percent_of_harmonic": 27, "four_phonon_percent_of_heat_carrying_phonons_scattering": 23, "tunnelling_percent_of_conductivity": 2}, "structure": {"cell": {"a": 4.141, "c": 17.755}, "sites": [["Cu", "2a", 0, 0, 0], ["Ga", "4e", 0, 0, 0.3266], ["As", "2c", 0, 0.5, 0.25], ["Te", "4f", 0, 0.5, 0.582]], "relaxed_in": "r²SCAN+rVV10", "starting_structure": "a calculated one, made by putting other elements into a structure from the Materials Project or the Crystallography Open Database and relaxing it with the learned potential PET-OMat"}, "ground_state": {"method": "r²SCAN+rVV10", "program": "dft", "energy_above_hull_meV_per_atom": 17, "magnetic_order": "none"}, "notes_on_the_results": {"notes": ["The conductivity would be 36% higher without four-phonon scattering, and 2% lower in the relaxation-time approximation.", "Our own correction for the longest sound waves, which phono3py's mesh samples poorly, gives 10% of the conductivity.", "By the fitted force constants, the lowest optical mode at Γ is 53 cm⁻¹, moving the atoms mostly perpendicular to c, with 46% of its kinetic energy on Te, 27% on Cu, 17% on Ga and 10% on As; and the lowest mode of the waves that double the cell, at q = (1/2, 0, 1/2), is 40 cm⁻¹, moving the atoms mostly perpendicular to c, with 61% of its kinetic energy on Te and 36% on Cu. Under 40 cm⁻¹ the fit can be off by tens of cm⁻¹, and can hide a weak instability.", "A separate calculation of its harmonic spectrum, by frozen waves, found no imaginary mode at its own wavevectors."]}, "run_times": {"this_property": ["Drawing of randomly displaced supercells: 2 s on 4 vCPUs (AMD EPYC).", "r²SCAN+rVV10 single point, 160 runs: from 13 s (18 atoms, 45 k-points) to 67 s (30 atoms, 36 k-points) on 16 vCPUs, summing to 66 min.", "r²SCAN DFPT permittivity and Born charges with their ground state (6 atoms, 243 k-points, 3,087-point k-mesh for the density and further k-points of its own for the field's response): 34 s on 16 vCPUs (AMD EPYC).", "phono3py and FourPhonon, phonon Boltzmann transport with three-phonon scattering and randomly sampled four-phonon processes, after a fit of force constants to given forces (6 atoms, 1,734 three-phonon q-points): 3.9 min on 16 vCPUs (AMD EPYC).", "Together these used 19 vCPU-hours."]}}